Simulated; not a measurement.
{"material": "ZrB₂ on BAs(001)", "family": "semiconductors under one contact", "design": {"semiconductor": "BAs", "face": "(001)", "contact": "ZrB2"}, "name": "ZrB₂ on BAs(001)", "semiconductor": "BAs", "semiconductor_face": "(001)", "contact": "ZrB2", "contact_structure": "AlB₂ type", "contact_space_group": "P6/mmm", "spin": "none, so any magnetic order is left out", "terminating_element": null, "segregated_element": null, "method": "Periodic cells of alternating semiconductor and contact, each with two interfaces and its own orientation of the contact, which takes the strain. The learned potential PET-MAD chose each cell's endings and arrangement. Our DFT code then relaxed all but the semiconductor's middle in r²SCAN (PAW, 480 eV). A barrier joins r²SCAN's Fermi level to the bulk's HSE06 band edges through the electrostatic potential in that middle, with spin–orbit coupling in the valence edge. It and the interface energy are means of the cell's two interfaces. The interface energy is against the bulk semiconductor and the strained contact, whose strain energy is the learned potential's, at the chemical potentials given, which are in the middle of any range that is left free, and against the pure element for any added atoms. That with no reservoir has each cell at the potentials that favour it least, of those that the two crystals allow. A relaxation has settled once its forces are under 0.12 eV/Å and the next step promises under 0.03 eV, or once they are under 0.35 eV/Å and two steps have gained under 0.03 eV.", "check_against_measurements": {"summary": "The calculated electron barriers were compared with 84 published values, for cleanly laid metals and a few silicides on 16 semiconductors, and their difference between two semiconductors under one contact was 0.42 eV off (root mean square), or 0.38 eV without two partly finished cases. Diamond, SiC, GaN and ZnO were then set aside, as their barriers had been 0.6 to 1.2 eV off in separate checks of changing the contact, and on the other eleven it was 0.30 eV off, against 0.58 eV for predicting none, with barriers that were 0.16 eV too low on average, and nearly 0.4 eV on ZnS, ZnTe and CdTe. The difference between two contacts on one III–V crystal was worse than predicting none, and so was that between two nitrides or other such compounds on Si or Ge. On Ge, counting a later comparison, six of the seven contacts that were calculated under 0.35 eV measure 0.49 to 0.60. The ordered alloys, InAs, GaSb, AlSb, AlP, BP, BAs, BeTe, CdSe, the polar faces of CdS, compound contacts on any of these but Si and Ge, hole barriers, interface energies and the effect of changing the face are unchecked.", "properties": {"electron barrier": {"bar": "missed, with an error in a change of 0.42 eV, against a bar of 0.40 and 1.50 for predicting no change, once two partly finished cases are counted", "least_change_taken_as_resolved": "0.45 eV"}}, "failed": {"a barrier's change between two contacts on one III–V crystal": "an error in a change of 0.22 eV, against a bar of 0.40 and 0.17 for predicting no change", "a barrier's change between two nitrides or other such compounds on Si or Ge": "an error in a change of 0.36 eV, against a bar of 0.40 and 0.26 for predicting no change"}}, "notes": ["with one cell, the barrier is that of the arrangement found, and another search could give a different one", "arsenic's chemical potential is against its layers as r²SCAN relaxed them, which lie much further apart than in grey arsenic", "every interface is clean and at 0 K; the search lets the outer 3 to 4 Å of each crystal mix, which for a reactive metal can take up most or all of the contact, as that may be only 11 Å thick", "the search is short and can miss the lowest arrangement, and the barriers have no image lowering or band bending", "the k-mesh is shifted to leave out the zone's centre, so states at a band's very edge aren't sampled; a negative barrier means that the Fermi level lies in the band, and its size is rough", "VASP supplied the band edges' small steps from the k-mesh to the true extrema, and the spin–orbit shift"], "electron_barrier_eV": 0.85, "hole_barrier_eV": 0.91, "hse06_band_gap_eV": 1.76, "interface_energy_J_per_m2": 1.32, "interface_energy_with_no_reservoir_J_per_m2": 1.39, "values_are": "means over the cells", "cells_without_a_result": 0, "barrier_standard_error_eV": 0.14, "barrier_standard_error_is": "from the 0.14 eV by which such a contact's cells usually scatter", "chemical_potentials_against_the_elements_eV": {"B": -0.1, "As": -0.1, "Zr": -3.0}, "cells": [{"contact_face": "(10-10)", "contact_strains_percent": [6.9, -4.7], "area_angstrom2": 45.8, "formula": "As32B68Zr16", "electron_barrier_eV": 0.85, "hole_barrier_eV": 0.91, "interface_energy_J_per_m2": 1.32, "k_mesh": [4, 4, 1], "largest_force_eV_per_angstrom": 0.035, "relaxation_settled": true, "thickest_mixed_layer_angstrom": 0.0, "contact_atoms": 52, "contact_atoms_over_3.6_angstrom_from_the_semiconductors": 28, "structure_from_the_learned_potential": {"lattice_angstrom": [[6.769, 0.0, 0.0], [0.0, 6.769, 0.0], [0.0, 1.689, 31.053]], "species": ["B", "B", "B", "B", "Zr", "Zr", "Zr", "Zr", "B", "B", "B", "B", "B", "B", "B", "B", "As", "As", "As", "As", "B", "B", "B", "B", "As", "As", "As", "As", "B", "B", "B", "B", "As", "As", "As", "As", "B", "B", "B", "B", "As", "As", "As", "As", "B", "B", "B", "B", "As", "As", "As", "As", "B", "B", "B", "B", "As", "As", "As", "As", "B", "B", "B", "B", "As", "As", "As", "As", "B", "B", "B", "B", "As", "As", "As", "As", "B", "B", "B", "B", "B", "B", "B", "B", "Zr", "Zr", "Zr", "Zr", "B", "B", "B", "B", "B", "B", "B", "B", "Zr", "Zr", "Zr", "Zr", "B", "B", "B", "B", "B", "B", "B", "B", "Zr", "Zr", "Zr", "Zr", "B", "B", "B", "B"], "cartesian_positions_angstrom": [[5.077, 3.387, -12.893], [1.693, 3.387, -12.893], [5.077, 0.003, -12.893], [1.693, 0.003, -12.893], [6.77, 5.08, -11.955], [6.77, 1.695, -11.955], [3.386, 1.695, -11.955], [3.386, 5.08, -11.955], [5.077, 3.386, -11.13], [1.693, 3.386, -11.13], [1.693, 6.771, -11.13], [5.077, 6.771, -11.13], [6.772, 6.771, -10.2], [6.772, 3.386, -10.2], [3.387, 6.771, -10.2], [3.387, 3.386, -10.2], [3.387, 5.079, -8.955], [6.772, 5.079, -8.955], [6.771, 1.695, -8.955], [3.388, 1.695, -8.955], [1.694, 5.079, -7.773], [5.079, 1.695, -7.773], [1.694, 1.695, -7.774], [5.079, 5.079, -7.773], [5.079, 3.387, -6.578], [1.694, 3.387, -6.578], [1.694, 0.003, -6.578], [5.079, 0.003, -6.578], [3.386, 3.386, -5.38], [3.386, 6.77, -5.381], [0.001, 3.386, -5.38], [0.001, 6.77, -5.381], [3.385, 5.079, -4.187], [3.385, 1.694, -4.188], [0.001, 5.079, -4.188], [0.001, 1.694, -4.188], [5.077, 1.692, -2.992], [5.077, 5.077, -2.992], [1.692, 1.692, -2.992], [1.692, 5.077, -2.992], [5.077, 3.384, -1.795], [5.077, 6.769, -1.795], [1.692, 3.384, -1.795], [1.692, 6.769, -1.795], [0.0, 6.769, -0.598], [0.0, 3.384, -0.598], [3.384, 6.769, -0.598], [3.384, 3.384, -0.598], [0.0, 1.692, 0.598], [0.0, 5.077, 0.598], [3.384, 1.692, 0.598], [3.384, 5.077, 0.598], [1.692, 5.077, 1.795], [1.692, 1.692, 1.795], [5.077, 5.077, 1.795], [5.077, 1.692, 1.795], [1.692, 6.769, 2.992], [1.692, 3.384, 2.992], [5.077, 6.769, 2.992], [5.077, 3.384, 2.992], [3.384, 3.383, 4.185], [3.384, 6.767, 4.185], [-0.001, 3.383, 4.186], [-0.001, 6.768, 4.186], [3.384, 5.075, 5.382], [3.384, 1.691, 5.382], [-0.0, 5.075, 5.382], [-0.0, 1.691, 5.382], [5.076, 5.074, 6.578], [1.691, 5.074, 6.578], [1.692, 1.69, 6.578], [5.075, 1.689, 6.578], [5.077, 3.382, 7.76], [1.692, 3.382, 7.76], [5.077, 6.766, 7.76], [1.692, 6.767, 7.76], [3.383, 3.378, 9.004], [3.383, 6.763, 9.004], [6.768, 6.763, 9.004], [6.768, 3.378, 9.004], [6.766, 1.689, 9.94], [3.382, 1.689, 9.94], [6.766, 5.074, 9.94], [3.382, 5.074, 9.94], [5.074, 3.381, 10.768], [1.689, 3.381, 10.768], [1.689, 6.766, 10.768], [5.074, -0.003, 10.768], [6.766, 1.689, 11.708], [3.382, 1.689, 11.708], [6.766, 5.073, 11.708], [3.382, 5.073, 11.708], [5.074, 5.074, 12.663], [1.69, 1.69, 12.663], [5.074, 1.69, 12.663], [1.69, 5.074, 12.663], [6.767, -0.002, 13.545], [6.767, 3.382, 13.545], [3.382, -0.002, 13.545], [3.382, 3.382, 13.545], [1.691, 1.69, 14.466], [1.691, 5.074, 14.466], [5.075, 1.69, 14.466], [5.075, 5.074, 14.466], [6.768, 1.69, 15.41], [6.768, 5.075, 15.41], [3.384, 1.69, 15.41], [3.384, 5.075, 15.41], [5.076, -0.001, 16.308], [5.076, 3.384, 16.308], [1.692, -0.001, 16.308], [1.692, 3.384, 16.308], [6.769, 1.691, 17.227], [6.769, 5.075, 17.227], [3.385, 1.691, 17.228], [3.385, 5.075, 17.228]]}, "structure_relaxed_in_r2scan": {"lattice_angstrom": [[6.769, 0.0, 0.0], [0.0, 6.769, 0.0], [-0.002, 1.688, 31.083]], "species": ["B", "B", "B", "B", "Zr", "Zr", "Zr", "Zr", "B", "B", "B", "B", "B", "B", "B", "B", "As", "As", "As", "As", "B", "B", "B", "B", "As", "As", "As", "As", "B", "B", "B", "B", "As", "As", "As", "As", "B", "B", "B", "B", "As", "As", "As", "As", "B", "B", "B", "B", "As", "As", "As", "As", "B", "B", "B", "B", "As", "As", "As", "As", "B", "B", "B", "B", "As", "As", "As", "As", "B", "B", "B", "B", "As", "As", "As", "As", "B", "B", "B", "B", "B", "B", "B", "B", "Zr", "Zr", "Zr", "Zr", "B", "B", "B", "B", "B", "B", "B", "B", "Zr", "Zr", "Zr", "Zr", "B", "B", "B", "B", "B", "B", "B", "B", "Zr", "Zr", "Zr", "Zr", "B", "B", "B", "B"], "cartesian_positions_angstrom": [[5.078, 3.387, -12.901], [1.693, 3.387, -12.901], [5.078, 0.002, -12.901], [1.693, 0.002, -12.901], [6.77, 5.079, -11.969], [6.77, 1.695, -11.969], [3.386, 1.695, -11.969], [3.386, 5.079, -11.969], [5.078, 3.386, -11.144], [1.693, 3.386, -11.144], [1.693, 6.771, -11.144], [5.078, 6.771, -11.144], [6.77, 6.771, -10.195], [6.77, 3.386, -10.195], [3.386, 6.771, -10.195], [3.386, 3.386, -10.195], [3.386, 5.079, -8.962], [6.77, 5.079, -8.962], [6.77, 1.694, -8.962], [3.385, 1.694, -8.962], [1.693, 5.077, -7.783], [5.077, 1.693, -7.782], [1.693, 1.693, -7.782], [5.077, 5.077, -7.782], [5.077, 3.385, -6.585], [1.693, 3.386, -6.585], [1.693, 0.0, -6.586], [5.077, 0.001, -6.585], [3.385, 3.384, -5.386], [3.385, 6.769, -5.387], [0.001, 3.384, -5.386], [0.001, 6.769, -5.387], [3.385, 5.077, -4.19], [3.385, 1.692, -4.19], [0.0, 5.077, -4.19], [0.0, 1.692, -4.19], [5.077, 1.692, -2.992], [5.077, 5.077, -2.992], [1.692, 1.692, -2.992], [1.692, 5.077, -2.992], [5.077, 3.384, -1.795], [5.077, 6.769, -1.795], [1.692, 3.384, -1.795], [1.692, 6.769, -1.795], [0.0, 6.769, -0.598], [0.0, 3.384, -0.598], [3.384, 6.769, -0.598], [3.384, 3.384, -0.598], [0.0, 1.692, 0.598], [0.0, 5.077, 0.598], [3.384, 1.692, 0.598], [3.384, 5.077, 0.598], [1.692, 5.077, 1.795], [1.692, 1.692, 1.795], [5.077, 5.077, 1.795], [5.077, 1.692, 1.795], [1.692, 6.769, 2.992], [1.692, 3.384, 2.992], [5.077, 6.769, 2.992], [5.077, 3.384, 2.992], [3.384, 3.384, 4.189], [3.384, 6.768, 4.189], [-0.0, 3.384, 4.189], [-0.0, 6.768, 4.189], [3.384, 5.076, 5.388], [3.384, 1.691, 5.388], [-0.0, 5.076, 5.389], [-0.0, 1.691, 5.388], [5.076, 5.076, 6.586], [1.692, 5.076, 6.586], [1.692, 1.691, 6.585], [5.076, 1.691, 6.585], [5.076, 3.383, 7.764], [1.692, 3.383, 7.764], [5.076, 6.768, 7.764], [1.692, 6.768, 7.764], [3.384, 3.383, 8.994], [3.384, 6.767, 8.994], [6.768, 6.767, 8.994], [6.768, 3.383, 8.994], [6.768, 1.691, 9.942], [3.383, 1.691, 9.942], [6.768, 5.076, 9.942], [3.383, 5.076, 9.942], [5.075, 3.383, 10.768], [1.691, 3.383, 10.768], [1.691, 6.768, 10.768], [5.075, -0.002, 10.768], [6.768, 1.691, 11.71], [3.383, 1.691, 11.71], [6.768, 5.075, 11.71], [3.383, 5.075, 11.71], [5.076, 5.075, 12.676], [1.691, 1.691, 12.676], [5.076, 1.691, 12.676], [1.691, 5.075, 12.676], [6.768, -0.002, 13.55], [6.768, 3.383, 13.55], [3.383, -0.002, 13.55], [3.383, 3.383, 13.55], [1.691, 1.691, 14.464], [1.691, 5.075, 14.464], [5.076, 1.691, 14.464], [5.076, 5.075, 14.464], [6.768, 1.691, 15.425], [6.768, 5.075, 15.425], [3.384, 1.691, 15.425], [3.384, 5.075, 15.425], [5.076, -0.002, 16.308], [5.076, 3.383, 16.308], [1.691, -0.002, 16.308], [1.691, 3.383, 16.308], [6.768, 1.691, 17.234], [6.768, 5.075, 17.234], [3.384, 1.691, 17.234], [3.384, 5.075, 17.234]]}}], "notes_on_the_results": {"notes": ["the search could add or remove atoms at the chemical potentials given, as if from a reservoir, and the interface energy includes what that gained; had the two crystals been their only source, with pure elements left over, the same cells would give 1.39 J/m², or less if those elements reacted in turn"]}, "run_times": ["structure search with the learned potential PET-MAD, 4 runs (116 to 185 atoms): 713 to 1,250 s each on 16 vCPUs (AMD EPYC).", "r²SCAN relaxation in our DFT code (116 atoms): 76 s on 16 vCPUs (Intel Xeon).", "r²SCAN single point in our DFT code (116 atoms): 223 s on 16 vCPUs (AMD EPYC)."]}